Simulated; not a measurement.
{"formula": "BaCoOsO6", "space_group": "P312", "property": "electric field gradients and quadrupole couplings", "method": {"name": "r²SCAN+U (U = 2.3 eV on Co)", "program": "dft", "known_error": "These runs use the DFT code's usual PAW data, as the ground state did."}, "notes": ["The gradients are for atoms at rest. Vzz is the tensor's principal value of largest size. A coupling is the size of eQVzz/h, for the isotope's tabulated quadrupole moment Q (Stone, IAEA, INDC(NDS)-0833, 2021).", "Spin–orbit coupling is left out, which can move the gradients at and beside Os. In our tests it moved some heavy elements' by next to nothing, and Bi's in Bi₂Se₃ by over half.", "We haven't compared a gradient at Os with measurement, so the known error doesn't cover it.", "The gradients are those of the magnetic state, whose order, uneven filling of the orbitals or slight distortion can give a site a gradient or an asymmetry that the structure's symmetry forbids. Where it makes a site's atoms differ, the largest is given. An NQR line leaves out the hyperfine field of that order, which would split it.", "The gradient at Os depends on how its open d shell is filled, which spin–orbit coupling, left out here, can change. In our tests on four salts of Fe with nearly degenerate d orbitals, the splittings were mostly 1.6 to 3 times too large.", "The remaining notes are on the crystal's structure and ground state.", "With spin–orbit coupling a gap in r²SCAN+U is usually too narrow, so it needn't be nearer the real one than the gap without.", "The magnetic orders were compared without spin–orbit coupling, which is strong on Os, and can change which is lowest.", "r²SCAN+U can choose the wrong magnetic order, or give one to a crystal that really has none."], "caution": "Some of these results are doubtful; see the notes after them.", "structure": {"cell": {"a": 5.085, "c": 5.664}, "sites": [["Ba", "1a", 0, 0, 0], ["Co", "1d", "1/3", "2/3", 0.5], ["Os", "1f", "2/3", "1/3", 0.5], ["O", "6l", -0.0006, 0.3942, 0.6864]], "relaxed_in": "r²SCAN+U (U = 2.3 eV on Co)", "starting_structure": "a calculated one from the Alexandria database"}, "values": {"sites": {"Ba": {"Vzz_1e21_V_per_m2": -7.17, "asymmetry": 0.0, "isotope": "137Ba", "quadrupole_coupling_size_MHz": 40.9, "highest_NQR_line_MHz": 20.5}, "Co": {"Vzz_1e21_V_per_m2": 2.44, "asymmetry": 0.29, "isotope": "59Co", "quadrupole_coupling_size_MHz": 24.7, "highest_NQR_line_MHz": 5.26}, "Os": {"Vzz_1e21_V_per_m2": -24.8, "asymmetry": 0.07, "Vzz_axis": "along c", "isotope": "189Os", "quadrupole_coupling_size_MHz": 516, "highest_NQR_line_MHz": 258}, "O": {"Vzz_1e21_V_per_m2": 4.06, "asymmetry": 0.82, "isotope": "17O", "quadrupole_coupling_size_MHz": 2.51, "highest_NQR_line_MHz": 0.684}}}, "ground_state": {"method": "r²SCAN+U", "program": "dft", "energy_above_hull_meV_per_atom": 27, "magnetic_order": "antiferromagnetic"}, "notes_on_the_results": {"notes": ["By Löwdin's projections in the DFT code, Os's d orbitals hold 5.50 electrons, and dxy + dx²−y² − (dxz + dyz)/2 − dz² is −0.24, with z along the axis of Vzz. These counts move charge from anions to cations, so they compare only between sites with like neighbours, and to about 0.03 electron. A positive imbalance makes Vzz more positive, but uneven p orbitals, which aren't counted, often outweigh it.", "Where the asymmetry is near 1, Vzz's sign and axis say little.", "The remaining notes are on the crystal's structure and ground state.", "The crystal has moments on Os, which has no U, and in our tests on such compounds the gap in r²SCAN+U was typically a third of HSE06's."]}, "run_times": {"this_property": ["r²SCAN+U single point with electric field gradients (18 atoms, 256 k-points, spin-polarised): 67 s on 16 vCPUs (Intel Xeon).", "r²SCAN+U single point (18 atoms, 256 k-points, spin-polarised): 71 s on 16 vCPUs (Intel Xeon).", "Together these used 37 vCPU-minutes."]}}